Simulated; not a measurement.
{"formula": "AgBi2RuO6", "space_group": "R3", "property": "effective masses", "method": {"name": "r²SCAN without spin–orbit coupling or phonons, as the bare bands' conductivity masses, averaged over each edge's carriers at 300 K", "program": "The DFT code and BoltzTraP2 26.3.1", "known_error": "We have no test on magnets or on bands as narrow as its holes', whose masses depend strongly on the functional, and whose real carriers often hop as small polarons."}, "notes": ["A carrier's mass is the harmonic mean over directions.", "The distance to the next band is the least at one k-point, among the states within 0.1 eV of the edge.", "The masses are averaged over magnetic domains.", "Spin–orbit coupling on its heavy atoms can change the masses markedly.", "The moments are held in their order, which a real crystal may have lost at 300 K. Another order, even of nearly the same energy, can halve or double a heavy mass.", "The remaining notes are on the crystal's structure and ground state.", "With spin–orbit coupling a gap in r²SCAN is usually too narrow, so it needn't be nearer the real one than the gap without.", "The magnetic orders were compared without spin–orbit coupling, which is strong on Ru, and can change which is lowest.", "r²SCAN can choose the wrong magnetic order, or give one to a crystal that really has none."], "caution": "Some of these results are doubtful; see the notes after them.", "structure": {"cell": {"a": 5.834, "c": 14.26}, "sites": [["Ag", "3a", 0, 0, 0], ["Bi", "3a", 0, 0, 0.2371], ["Bi", "3a", 0, 0, 0.7505], ["Ru", "3a", 0, 0, 0.5366], ["O", "9b", 0.0736, 0.3526, 0.1357], ["O", "9b", 0.0718, 0.6602, 0.2946]], "relaxed_in": "r²SCAN", "starting_structure": "a calculated one from the Alexandria database"}, "values": {"electron_mass_mₑ": 2.6, "electron_masses_by_direction_mₑ": {"in the ab plane": 2.5, "along c": 3.1}, "electron_density_of_states_mass_mₑ": 3.6, "effective_density_of_conduction_states_at_300_K_per_cm3": 1.7e+20, "distance_to_the_next_conduction_band_of_its_spin_eV": 0.23, "hole_mass_mₑ": 3.6, "hole_masses_by_direction_mₑ": {"in the ab plane": 3.4, "along c": 4.1}, "hole_density_of_states_mass_mₑ": 6.0, "effective_density_of_valence_states_at_300_K_per_cm3": 3.7e+20, "distance_to_the_next_valence_band_of_its_spin_eV": 0.05}, "ground_state": {"method": "r²SCAN", "program": "dft", "energy_above_hull_meV_per_atom": 47, "magnetic_order": "antiferromagnetic"}, "notes_on_the_results": {"notes": ["The gap of these bands, 0.75 eV, is well under HSE06's, 1.68, so their edges may be other states than the real ones, or have other shapes.", "The magnetic cell is twice as large as the crystal's primitive cell. That folds the bands, so the next band can be the same one, brought from another wavevector.", "The remaining notes are on the crystal's structure and ground state.", "A non-collinear magnetic order, of which none was calculated, is likely to be lower.", "In its magnetic order, a distortion strains the crystal by up to 1.7% and shifts atoms by up to 0.06 Å, which is averaged out in the structure that is given.", "Without a U, the gap in r²SCAN of a compound with moments on an open d shell can be several times too narrow."]}, "run_times": {"this_property": ["r²SCAN single point with band energies, 6 runs (20 atoms, 150 k-points, spin-polarised): from 46 s (bands at 2 k-points) to 2.1 min (bands at 320 k-points) on 16 vCPUs (AMD EPYC), summing to 10 min.", "BoltzTraP2, band interpolation and Boltzmann transport (20 atoms, 14 bands, 602 irreducible k-points): 13 s on 4 vCPUs (AMD EPYC).", "Together these used 2.8 vCPU-hours."]}}